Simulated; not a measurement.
{"formula": "Cu2InF6", "space_group": "C2/m", "property": "relaxed structure and formation energy", "method": {"name": "r²SCAN", "program": "dft", "known_error": "On oxides and halides in our tests, it missed measured formation enthalpies by 0.07 eV per atom and volumes by 1% on average. Its competing phases and elements may have used any of our builds. Put on one zero, their energies agreed within 0.13 meV per atom in nine of ten, but about one magnetic run in fifty ended in another state."}, "notes": ["DFT took every step of the relaxation. No distortion of lower symmetry was looked for, except any that an order of spins or orbitals brings, so the crystal may be unstable against one.", "The hull is built from a list of measured and predicted phases of these elements, in the same method. Most of those were relaxed by a learned potential and then loosely by DFT, which in a few left the potential's cell as it was.", "In our tests the cohesive energies of 22 transition metals missed by 0.4 eV per atom on average, and a compound carries its elements' errors in proportion.", "The states at the Fermi level are averaged over about 0.1 eV.", "A label such as F1 counts that element's sites, in the structure's order.", "The formation energy is relative to fcc Cu, tetragonal In and F₂ molecules.", "Our list of phases has no other structure of this formula, so none was compared.", "Without a U, r²SCAN can turn an insulating oxide or halide with moments into a metal.", "r²SCAN can give a metal moments that are too large, or that the real one lacks, and can choose the wrong order."], "caution": "Some of these results are doubtful; see the notes after them.", "structure": {"cell": {"a": 10.761, "b": 3.87, "c": 6.838, "beta": 125.99}, "sites": [["Cu", "4i", 0.1863, 0, 0.6415], ["In", "2a", 0, 0, 0], ["F", "4i", -0.0007, 0, 0.3038], ["F", "4i", 0.2519, 0, 0.3249], ["F", "4i", 0.3784, 0, 0.9701]], "relaxed_in": "r²SCAN", "before_relaxation": {"source": "a calculated one from the Alexandria database", "space_group": "C2/m", "cell": {"a": 10.994, "b": 3.92, "c": 6.961, "beta": 126.22}, "sites": [["Cu", "4i", 0.186, 0, 0.6408], ["In", "2a", 0, 0, 0], ["F", "4i", 0.0002, 0, 0.3037], ["F", "4i", 0.254, 0, 0.3257], ["F", "4i", 0.3782, 0, 0.9672]]}}, "values": {"formation_energy_eV_per_atom": -2.05, "energy_above_hull_meV_per_atom": 112, "cohesive_energy_eV_per_atom": 3.77, "band_gap_eV": 0.0, "states_at_fermi_level_per_eV_per_atom": 0.37, "unenhanced_sommerfeld_coefficient_mJ_per_K2_per_mol_of_atoms": 0.87, "density_g_per_cm3": 5.13, "volume_Å3_per_atom": 12.8, "magnetic_order": "ferromagnetic", "kind_of_order_is_decided_in_this_method": false, "net_moment_μB_per_formula_unit": 1.0, "dimensions_of_bonding": 3, "is_polar": false, "nearest_neighbours_Å": {"Cu–F": 1.97, "In–F": 2.08}, "neighbours": {"Cu": "6 F (5 at 1.97 to 2.24 and 1 at 2.64 Å)", "In": "8 F (2 at 2.08 and 6 at 2.28 Å) [InF₈ cube]", "F1": "2 Cu at 1.98 and 2.24 Å and 1 In at 2.08 Å", "F2": "3 Cu (2 at 2.02 and 1 at 2.64 Å, the nearest two 148° apart) and 1 In at 2.28 Å", "F3": "1 Cu at 1.97 Å and 2 In at 2.28 Å"}, "shortest_distances_of_other_pairs_Å": {"Cu–Cu": 3.27, "Cu–In": 3.38, "In–In": 3.87}, "lowest_mixture_of_other_formulas": [{"formula": "CuF2", "space_group": "P2_1/c", "share_of_atoms": 0.5, "formation_energy_eV_per_atom": -1.833, "structure_is_from": "the Materials Project"}, {"formula": "InF3", "space_group": "R-3c", "share_of_atoms": 0.444, "formation_energy_eV_per_atom": -2.804, "structure_is_from": "the Materials Project"}, {"formula": "Cu", "share_of_atoms": 0.056}], "energy_above_that_mixture_meV_per_atom": 112}, "notes_on_the_results": {"notes": ["In a separate calculation of its elastic constants at 0 K, a strain lowered the structure's energy, so it came out mechanically unstable. These values are for it undistorted.", "Through its 6 F, Cu shares edges with 3 Cu and 3 In, and corners with 2 Cu (Cu–F–Cu 148°) and 1 In. Through its 8 F, In shares edges with 6 Cu and 2 In, and corners with 2 Cu.", "Started from a learned potential's guess instead, DFT relaxes the crystal into another form, which isn't clearly lower.", "The magnetic order is undecided, since the lowest states are too close to rank with confidence."]}, "run_times": {"relaxation_and_ground_state": ["The learned potential PET-MAD, first guess at the structure, which DFT may not use (9 atoms): 18 s on 4 vCPUs (AMD EPYC).", "r²SCAN single point, 14 runs (9 atoms): from 9 s (72 k-points, spin-polarised) to 21 s (192 k-points, spin-polarised, light settings) on 4 vCPUs (AMD EPYC), summing to 3.0 min.", "r²SCAN single point, 27 runs (spin-polarised): from 6 s (18 atoms, 96 k-points, light settings) to 28 s (18 atoms, 378 k-points) on 16 vCPUs (AMD EPYC), summing to 4.8 min.", "r²SCAN relaxation, 3 runs (9 atoms, spin-polarised): from 8 s (135 k-points, 5 steps) to 23 s (360 k-points, 6 steps) on 16 vCPUs (AMD EPYC), summing to 51 s.", "r²SCAN single point with band energies, 2 runs (9 atoms, 864 k-points, spin-polarised): 18 s (bands at 43 k-points) and 25 s (bands at 482 k-points) on 16 vCPUs (AMD EPYC).", "Together these used 1.9 vCPU-hours."]}}